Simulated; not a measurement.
{"formula": "KPdPS4", "space_group": "P4_2/mnm", "property": "Bader charges", "method": {"name": "r²SCAN+rVV10, with Bader's analysis of the density", "program": "our DFT code", "known_error": "In our tests on over 100 crystals, our DFT code's and VASP's mean charges of an element differed by 0.01 e in the median, and by about 0.3 e at most, in perchlorates, where our DFT code's match a calculation with all the electrons."}, "notes": ["A Bader charge is not an oxidation state: in a salt it's usually smaller, and in an alloy it also counts how the atoms share the space.", "Our own script averages the atoms' charges, and gives any maximum of the density on a bond between two like atoms of a non-metal or metalloid to those atoms.", "The remaining notes are on the crystal's structure and ground state.", "A real form can lie above another if it is made at high pressure or temperature. DFT can also misrank two forms, as r²SCAN puts rutile above anatase, and hcp Co above bcc.", "The gap in r²SCAN+rVV10 is typically 20 to 30% too narrow, by our tests."], "structure": {"cell": {"a": 8.573, "c": 10.378}, "sites": [["K", "4d", 0, 0.5, 0.25], ["Pd", "2a", 0, 0, 0], ["Pd", "2b", 0, 0, 0.5], ["P", "4f", 0.2492, 0.2492, 0], ["S", "8i", 0.2288, 0.4873, 0], ["S", "8j", 0.1426, 0.1426, 0.1524]], "relaxed_in": "r²SCAN+rVV10", "starting_structure": "a calculated one from the Materials Project"}, "values": {"mean_charges_e": {"K": 0.85, "Pd": 0.4, "P": 1.59, "S": -0.71}, "mean_basin_volumes_Å3": {"K": 22.1, "Pd": 22.6, "P": 10.5, "S": 32.0}}, "ground_state": {"method": "r²SCAN+rVV10", "program": "our DFT code", "energy_above_hull_meV_per_atom": 8, "magnetic_order": "none"}, "notes_on_the_results": {"notes": ["The basins leave out 4% of the cell, where the density is under 0.001 electrons per bohr³.", "The remaining notes are on the crystal's structure and ground state.", "The crystal lies 8 meV per atom above another structure of this formula, one from OQMD in space group I4/mcm."]}, "run_times": {"this_property": ["Our DFT code, r²SCAN+rVV10 single point with Bader charges (28 atoms, 54 k-points): 19 s on 16 vCPUs (AMD EPYC)."]}}